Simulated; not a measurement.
{"formula": "C4H9NO2S", "space_group": "P-1", "property": "electric field gradients and quadrupole couplings", "method": {"name": "r²SCAN+rVV10", "program": "dft", "known_error": "In our tests on 74 crystals, 83 quadrupole couplings of various elements lay typically 10% from the measured ones, and within 25% four times in five, though small ones can be far off."}, "notes": ["The gradients are for atoms at rest. Vzz is the tensor's principal value of largest size. A coupling is the size of eQVzz/h, for the isotope's tabulated quadrupole moment Q (Stone, IAEA, INDC(NDS)-0833, 2021). A site's number counts its element's sites in the structure's order.", "Our tests had no ²H, and no ¹⁴N in a molecule. Where water or a CH₃, NH₃ or NH₄ group turns, a measured coupling is an average, and can be far smaller.", "The remaining notes are on the crystal's structure and ground state.", "In a crystal of molecules, the gap in r²SCAN+rVV10 was typically 35 to 45% narrower than by G₀W₀ in our tests."], "caution": "Some of these results are doubtful; see the notes after them.", "structure": {"cell": {"a": 5.105, "b": 5.46, "c": 11.16, "alpha": 103.32, "beta": 92.36, "gamma": 107.48}, "sites": [["C", "2i", 0.123, 0.1503, 0.1316], ["C", "2i", 0.1437, 0.9043, 0.1697], ["C", "2i", 0.1579, 0.7486, 0.3695], ["C", "2i", 0.2336, 0.9797, 0.3092], ["H", "2i", 0.0572, 0.2513, 0.8546], ["H", "2i", 0.1391, 0.1265, 0.3544], ["H", "2i", 0.2245, 0.5842, 0.3212], ["H", "2i", 0.2591, 0.8128, 0.4645], ["H", "2i", 0.2916, 0.5236, 0.7346], ["H", "2i", 0.2919, 0.7742, 0.0054], ["H", "2i", 0.3434, 0.6144, 0.1107], ["H", "2i", 0.458, 0.0776, 0.3256], ["H", "2i", 0.4557, 0.0649, 0.8781], ["O", "2i", 0.1089, 0.813, 0.8679], ["O", "2i", 0.342, 0.3033, 0.1082], ["N", "2i", 0.3455, 0.8009, 0.099], ["S", "2i", 0.2089, 0.3766, 0.6168]], "relaxed_in": "r²SCAN+rVV10", "starting_structure": "a measured one from the Crystallography Open Database"}, "values": {"sites": {"C1": {"Vzz_1e21_V_per_m2": 3.82, "asymmetry": 0.23}, "C2": {"Vzz_1e21_V_per_m2": 3.35, "asymmetry": 0.08}, "C3": {"Vzz_1e21_V_per_m2": 2.56, "asymmetry": 0.33}, "C4": {"Vzz_1e21_V_per_m2": 1.08, "asymmetry": 0.86}, "H1": {"Vzz_1e21_V_per_m2": 2.65, "asymmetry": 0.06, "isotope": "2H", "quadrupole_coupling_size_MHz": 0.183, "highest_NQR_line_MHz": 0.14}, "H2": {"Vzz_1e21_V_per_m2": 2.69, "asymmetry": 0.06, "isotope": "2H", "quadrupole_coupling_size_MHz": 0.186, "highest_NQR_line_MHz": 0.142}, "H3": {"Vzz_1e21_V_per_m2": 2.8, "asymmetry": 0.03, "isotope": "2H", "quadrupole_coupling_size_MHz": 0.193, "highest_NQR_line_MHz": 0.147}, "H4": {"Vzz_1e21_V_per_m2": 2.75, "asymmetry": 0.04, "isotope": "2H", "quadrupole_coupling_size_MHz": 0.19, "highest_NQR_line_MHz": 0.145}, "H5": {"Vzz_1e21_V_per_m2": 2.02, "asymmetry": 0.17, "isotope": "2H", "quadrupole_coupling_size_MHz": 0.139, "highest_NQR_line_MHz": 0.11}, "H6": {"Vzz_1e21_V_per_m2": 2.69, "asymmetry": 0.0, "isotope": "2H", "quadrupole_coupling_size_MHz": 0.186, "highest_NQR_line_MHz": 0.139}, "H7": {"Vzz_1e21_V_per_m2": 2.09, "asymmetry": 0.05, "isotope": "2H", "quadrupole_coupling_size_MHz": 0.144, "highest_NQR_line_MHz": 0.11}, "H8": {"Vzz_1e21_V_per_m2": 2.63, "asymmetry": 0.05, "isotope": "2H", "quadrupole_coupling_size_MHz": 0.182, "highest_NQR_line_MHz": 0.139}, "H9": {"Vzz_1e21_V_per_m2": 2.55, "asymmetry": 0.04, "isotope": "2H", "quadrupole_coupling_size_MHz": 0.176, "highest_NQR_line_MHz": 0.134}, "O1": {"Vzz_1e21_V_per_m2": -12.6, "asymmetry": 0.55, "isotope": "17O", "quadrupole_coupling_size_MHz": 7.8, "highest_NQR_line_MHz": 2.22}, "O2": {"Vzz_1e21_V_per_m2": -12.3, "asymmetry": 0.54, "isotope": "17O", "quadrupole_coupling_size_MHz": 7.64, "highest_NQR_line_MHz": 2.18}, "N": {"Vzz_1e21_V_per_m2": 2.59, "asymmetry": 0.38, "Vzz_axis": "towards a neighbouring C", "isotope": "14N", "quadrupole_coupling_size_MHz": 1.28, "highest_NQR_line_MHz": 1.08}, "S": {"Vzz_1e21_V_per_m2": -23.1, "asymmetry": 0.68, "isotope": "33S", "quadrupole_coupling_size_MHz": 38.8, "highest_NQR_line_MHz": 20.9}}}, "ground_state": {"method": "r²SCAN+rVV10", "program": "dft", "energy_above_hull_meV_per_atom": 102, "magnetic_order": "none"}, "notes_on_the_results": {"notes": ["By Löwdin's projections, N's p orbital along the axis of Vzz holds 1.26 electrons, and the two across it 1.42 each on average. These counts move charge from anions to cations, so they compare only between sites with like neighbours, and to about 0.03 electron. In our tests an imbalance of under 0.2 electron followed the gradient poorly.", "Where the asymmetry is near 1, Vzz's sign and axis say little.", "The remaining notes are on the crystal's structure and ground state.", "Its volume ends 5% smaller than in the measured structure from which it began. The calculation leaves out thermal and zero-point expansion."]}, "run_times": {"this_property": ["r²SCAN+rVV10 single point with electric field gradients (34 atoms, 144 k-points): 8 s on 16 vCPUs (AMD EPYC).", "r²SCAN+rVV10 single point (34 atoms, 144 k-points): 18 s on 16 vCPUs (AMD EPYC).", "Together these used 6.9 vCPU-minutes."]}}